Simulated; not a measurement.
{"material": "TiGe₂ on AlGaAs₂(001)", "family": "semiconductors under one contact", "design": {"semiconductor": "AlGaAs2", "face": "(001)", "contact": "TiGe2"}, "name": "TiGe₂ on AlGaAs₂(001)", "semiconductor": "AlGaAs2", "semiconductor_face": "(001)", "contact": "TiGe2", "contact_structure": "C54", "contact_space_group": "Fddd", "spin": "none, so any magnetic order is left out", "terminating_element": null, "segregated_element": null, "method": "Periodic cells of alternating semiconductor and contact, each with two interfaces and its own orientation of the contact, which takes the strain. The learned potential PET-MAD chose each cell's endings and arrangement. Our DFT code then relaxed all but the semiconductor's middle in r²SCAN (PAW, 480 eV). A barrier joins r²SCAN's Fermi level to the bulk's HSE06 band edges through the electrostatic potential in that middle, with spin–orbit coupling in the valence edge. It and the interface energy are means of the cell's two interfaces. The interface energy is against the bulk semiconductor and the strained contact, whose strain energy is the learned potential's, at the chemical potentials given, which are in the middle of any range that is left free, and against the pure element for any added atoms. That with no reservoir has each cell at the potentials that favour it least, of those that the two crystals allow with the difference between the two mixed elements held as given. A relaxation has settled once its forces are under 0.12 eV/Å and the next step promises under 0.03 eV, or once they are under 0.35 eV/Å and two steps have gained under 0.03 eV.", "check_against_measurements": {"summary": "The calculated electron barriers were compared with 84 published values, for cleanly laid metals and a few silicides on 16 semiconductors, and their difference between two semiconductors under one contact was 0.42 eV off (root mean square), or 0.38 eV without two partly finished cases. Diamond, SiC, GaN and ZnO were then set aside, as their barriers had been 0.6 to 1.2 eV off in separate checks of changing the contact, and on the other eleven it was 0.30 eV off, against 0.58 eV for predicting none, with barriers that were 0.16 eV too low on average, and nearly 0.4 eV on ZnS, ZnTe and CdTe. The difference between two contacts on one III–V crystal was worse than predicting none, and so was that between two nitrides or other such compounds on Si or Ge. On Ge, counting a later comparison, six of the seven contacts that were calculated under 0.35 eV measure 0.49 to 0.60. The ordered alloys, InAs, GaSb, AlSb, AlP, BP, BAs, BeTe, CdSe, the polar faces of CdS, compound contacts on any of these but Si and Ge, hole barriers, interface energies and the effect of changing the face are unchecked.", "properties": {"electron barrier": {"bar": "missed, with an error in a change of 0.42 eV, against a bar of 0.40 and 1.50 for predicting no change, once two partly finished cases are counted", "least_change_taken_as_resolved": "0.45 eV"}}, "failed": {"a barrier's change between two contacts on one III–V crystal": "an error in a change of 0.22 eV, against a bar of 0.40 and 0.17 for predicting no change", "a barrier's change between two nitrides or other such compounds on Si or Ge": "an error in a change of 0.36 eV, against a bar of 0.40 and 0.26 for predicting no change"}}, "notes": ["with one cell, the barrier is that of the arrangement found, and another search could give a different one", "arsenic's chemical potential is against its layers as r²SCAN relaxed them, which lie much further apart than in grey arsenic", "every interface is clean and at 0 K; the search lets the outer 3 to 4 Å of each crystal mix, which for a reactive metal can take up most or all of the contact, as that may be only 11 Å thick", "the search is short and can miss the lowest arrangement, and the barriers have no image lowering or band bending", "the k-mesh is shifted to leave out the zone's centre, so states at a band's very edge aren't sampled; a negative barrier means that the Fermi level lies in the band, and its size is rough", "VASP supplied the band edges' small steps from the k-mesh to the true extrema, and the spin–orbit shift", "the two mixed elements' chemical potentials differ as the energies of formation of AlAs and GaAs do, or as nearly as the contact allows", "AlGaAs₂ is an ordered crystal, which stands for the alloy with equal parts", "a parent compound's calculated gap is 0.2 to 0.4 eV too narrow, so this crystal's is probably narrower than the real alloy's"], "caution": "Some of these results are doubtful; see the notes after them.", "electron_barrier_eV": 0.81, "hole_barrier_eV": 0.93, "hse06_band_gap_eV": 1.74, "interface_energy_J_per_m2": 0.9, "interface_energy_with_no_reservoir_J_per_m2": 1.52, "values_are": "means over the cells", "cells_without_a_result": 0, "barrier_standard_error_eV": 0.14, "barrier_standard_error_is": "from the 0.14 eV by which such a contact's cells usually scatter", "chemical_potentials_against_the_elements_eV": {"Al": -0.79, "Ga": -0.45, "As": -0.45, "Ti": -0.6, "Ge": -0.3}, "cells": [{"contact_face": "(111)", "contact_strains_percent": [1.2, -2.0], "area_angstrom2": 96.7, "formula": "Al24As54Ga24Ge52Ti34", "electron_barrier_eV": 0.81, "hole_barrier_eV": 0.93, "interface_energy_J_per_m2": 0.9, "rough_electron_barriers_at_the_semiconductors_upper_and_lower_faces_from_the_field_in_its_middle_eV": [0.71, 0.92], "k_mesh": [4, 2, 1], "largest_force_eV_per_angstrom": 0.093, "relaxation_settled": true, "thickest_mixed_layer_angstrom": 0.3, "contact_atoms": 86, "contact_atoms_over_3.6_angstrom_from_the_semiconductors": 57, "structure_from_the_learned_potential": {"lattice_angstrom": [[8.029, 0.0, 0.0], [0.0, 12.044, 0.0], [-0.468, 5.817, 38.583]], "species": ["Ge", "Ge", "Ge", "Ge", "Ge", "Ge", "Ge", "Ge", "Ge", "Ge", "Ge", "Ge", "Ti", "Ti", "Ti", "Ti", "Ti", "Ti", "Ti", "Ti", "Ge", "As", "As", "As", "Ti", "As", "As", "As", "Al", "Al", "Al", "Al", "Al", "Al", "As", "As", "As", "As", "As", "As", "Ga", "Ga", "Ga", "Ga", "Ga", "Ga", "As", "As", "As", "As", "As", "As", "Al", "Al", "Al", "Al", "Al", "Al", "As", "As", "As", "As", "As", "As", "Ga", "Ga", "Ga", "Ga", "Ga", "Ga", "As", "As", "As", "As", "As", "As", "Al", "Al", "Al", "Al", "Al", "Al", "As", "As", "As", "As", "As", "As", "Ga", "Ga", "Ga", "Ga", "Ga", "Ga", "As", "As", "As", "As", "As", "As", "Al", "Al", "Al", "Al", "Al", "Al", "As", "As", "As", "As", "As", "As", "Ga", "Ga", "Ga", "Ga", "Ga", "Ga", "As", "As", "As", "As", "As", "Ti", "As", "Ge", "Ge", "Ge", "Ti", "Ti", "Ti", "Ti", "Ti", "Ti", "Ti", "Ge", "Ti", "Ge", "Ge", "Ge", "Ge", "Ge", "Ge", "Ge", "Ge", "Ge", "Ge", "Ge", "Ge", "Ge", "Ge", "Ge", "Ti", "Ti", "Ti", "Ti", "Ti", "Ti", "Ti", "Ti", "Ge", "Ge", "Ge", "Ge", "Ge", "Ge", "Ge", "Ge", "Ge", "Ge", "Ge", "Ge", "Ge", "Ge", "Ge", "Ge", "Ti", "Ti", "Ti", "Ti", "Ti", "Ti", "Ti", "Ti", "Ge", "Ge", "Ge", "Ge"], "cartesian_positions_angstrom": [[1.377, 1.113, -15.403], [5.427, 4.208, -15.32], [1.355, 7.161, -15.282], [5.351, 10.155, -15.292], [3.836, 2.155, -15.078], [7.748, 10.988, -14.935], [7.878, 5.041, -14.82], [3.808, 7.963, -14.804], [7.113, 2.245, -14.007], [7.093, 8.276, -13.922], [3.063, 5.308, -13.874], [3.096, 11.144, -13.874], [1.463, 9.208, -13.795], [5.433, 0.243, -13.82], [1.559, 3.128, -13.791], [5.543, 6.192, -13.641], [0.598, 0.168, -12.929], [4.578, 3.292, -12.824], [4.633, 9.195, -12.771], [0.515, 6.242, -12.67], [3.07, 1.23, -12.543], [6.503, 4.608, -11.762], [2.348, 8.129, -11.592], [6.347, 11.661, -11.546], [7.591, 2.27, -11.443], [6.3, 7.818, -11.397], [1.989, 3.956, -11.365], [1.737, 0.212, -10.738], [5.035, 1.631, -10.694], [2.094, 6.1, -10.054], [6.139, 9.857, -9.93], [2.005, 9.924, -9.915], [6.12, 5.994, -9.806], [1.849, 2.266, -9.447], [7.626, 2.12, -8.609], [4.069, 10.008, -8.572], [4.042, 6.004, -8.548], [0.136, 6.071, -8.502], [0.038, 9.995, -8.47], [4.015, 1.99, -8.451], [7.968, 0.084, -7.18], [8.024, 4.039, -7.115], [4.051, 8.021, -7.116], [3.99, 11.998, -7.084], [4.059, 4.029, -7.075], [0.043, 8.018, -7.026], [6.007, -0.006, -5.678], [6.045, 4.037, -5.65], [6.037, 8.022, -5.662], [1.954, 0.004, -5.708], [2.016, 4.0, -5.687], [2.063, 8.03, -5.655], [6.022, 10.037, -4.256], [6.022, 2.007, -4.256], [6.022, 6.022, -4.256], [2.007, 10.037, -4.256], [2.007, 2.007, -4.256], [2.007, 6.022, -4.256], [0.0, 10.037, -2.844], [0.0, 2.007, -2.844], [0.0, 6.022, -2.844], [4.015, 10.037, -2.844], [4.015, 2.007, -2.844], [4.015, 6.022, -2.844], [0.0, 0.0, -1.422], [8.029, 4.015, -1.422], [8.029, 8.029, -1.422], [4.015, 12.044, -1.422], [4.015, 4.015, -1.422], [4.015, 8.029, -1.422], [6.022, 0.0, 0.0], [6.022, 4.015, 0.0], [6.022, 8.029, 0.0], [2.007, 0.0, 0.0], [2.007, 4.015, 0.0], [2.007, 8.029, 0.0], [6.022, 10.037, 1.411], [6.022, 2.007, 1.411], [6.022, 6.022, 1.411], [2.007, 10.037, 1.411], [2.007, 2.007, 1.411], [2.007, 6.022, 1.411], [0.0, 10.037, 2.822], [0.0, 2.007, 2.822], [0.0, 6.022, 2.822], [4.015, 10.037, 2.822], [4.015, 2.007, 2.822], [4.015, 6.022, 2.822], [0.0, 0.0, 4.245], [8.029, 4.015, 4.245], [8.029, 8.029, 4.245], [4.015, 12.044, 4.245], [4.015, 4.015, 4.245], [4.015, 8.029, 4.245], [6.032, 0.068, 5.682], [6.027, 3.955, 5.688], [6.025, 8.021, 5.669], [2.0, 0.036, 5.694], [1.998, 4.006, 5.68], [2.008, 7.984, 5.672], [6.083, 10.082, 6.991], [2.01, 10.019, 6.998], [6.043, 5.973, 7.028], [1.996, 5.983, 7.108], [1.908, 2.05, 7.142], [6.051, 2.012, 7.224], [4.056, 10.142, 8.338], [0.031, 10.021, 8.422], [4.066, 5.957, 8.48], [7.988, 5.903, 8.488], [3.919, 2.052, 8.558], [8.04, 1.998, 8.755], [4.225, 8.143, 9.633], [0.018, 7.974, 9.723], [3.818, -0.001, 9.888], [3.96, 3.99, 10.048], [0.139, 11.857, 10.036], [7.911, 4.091, 10.179], [2.16, 7.98, 10.934], [5.92, 0.029, 11.071], [6.141, 7.932, 11.373], [1.96, 4.486, 11.583], [2.112, 11.548, 11.607], [3.932, 6.262, 11.647], [5.822, 4.072, 11.713], [5.067, 10.105, 12.227], [0.348, 1.79, 12.96], [0.529, 7.781, 13.026], [2.776, 9.079, 13.093], [6.722, 6.006, 13.201], [2.718, 2.722, 13.25], [6.793, 11.901, 13.35], [1.973, 5.845, 14.085], [6.036, 2.856, 14.102], [1.943, 12.004, 14.147], [4.334, 6.9, 14.16], [6.082, 8.854, 14.173], [4.433, 0.817, 14.174], [0.382, 9.984, 14.296], [0.307, 3.959, 14.294], [3.641, 4.041, 15.211], [3.631, 10.133, 15.25], [7.639, 6.957, 15.457], [7.678, 0.968, 15.485], [2.134, 7.935, 15.679], [6.024, 4.921, 15.679], [6.035, 10.93, 15.78], [2.116, 1.919, 15.796], [5.168, 7.924, 16.671], [1.195, 4.869, 16.659], [5.181, 1.856, 16.611], [1.2, 10.901, 16.711], [3.543, 5.95, 16.998], [7.524, 2.964, 17.059], [3.55, 11.964, 17.076], [7.553, 8.968, 17.06], [6.762, 11.957, 18.044], [2.747, 8.957, 17.995], [6.754, 5.939, 17.994], [2.743, 2.94, 18.037], [5.115, 9.974, 18.33], [1.108, 6.976, 18.308], [5.109, 3.953, 18.267], [1.101, 0.959, 18.347], [4.29, 6.983, 19.29], [0.286, 3.969, 19.294], [4.298, 0.972, 19.301], [0.286, 9.997, 19.317], [6.732, 7.926, 19.663], [2.729, 4.911, 19.676], [6.73, 1.895, 19.662], [2.732, 10.924, 19.682], [5.91, 4.903, 20.645], [1.902, 1.9, 20.701], [5.918, 10.954, 20.691], [1.898, 7.948, 20.648], [4.265, 2.934, 20.977], [0.254, 11.964, 20.996], [4.278, 8.969, 20.965], [0.248, 5.956, 20.923], [7.493, 8.991, 21.937], [3.495, 5.942, 21.921], [7.511, 2.928, 21.873], [3.494, 11.995, 21.912], [5.864, 7.006, 22.26], [1.797, 4.026, 22.272], [5.828, 1.016, 22.313], [1.84, 10.058, 22.346]]}, "structure_relaxed_in_r2scan": {"lattice_angstrom": [[8.029, 0.0, 0.0], [0.0, 12.044, 0.0], [-0.375, 5.875, 38.581]], "species": ["Ge", "Ge", "Ge", "Ge", "Ge", "Ge", "Ge", "Ge", "Ge", "Ge", "Ge", "Ge", "Ti", "Ti", "Ti", "Ti", "Ti", "Ti", "Ti", "Ti", "Ge", "As", "As", "As", "Ti", "As", "As", "As", "Al", "Al", "Al", "Al", "Al", "Al", "As", "As", "As", "As", "As", "As", "Ga", "Ga", "Ga", "Ga", "Ga", "Ga", "As", "As", "As", "As", "As", "As", "Al", "Al", "Al", "Al", "Al", "Al", "As", "As", "As", "As", "As", "As", "Ga", "Ga", "Ga", "Ga", "Ga", "Ga", "As", "As", "As", "As", "As", "As", "Al", "Al", "Al", "Al", "Al", "Al", "As", "As", "As", "As", "As", "As", "Ga", "Ga", "Ga", "Ga", "Ga", "Ga", "As", "As", "As", "As", "As", "As", "Al", "Al", "Al", "Al", "Al", "Al", "As", "As", "As", "As", "As", "As", "Ga", "Ga", "Ga", "Ga", "Ga", "Ga", "As", "As", "As", "As", "As", "Ti", "As", "Ge", "Ge", "Ge", "Ti", "Ti", "Ti", "Ti", "Ti", "Ti", "Ti", "Ge", "Ti", "Ge", "Ge", "Ge", "Ge", "Ge", "Ge", "Ge", "Ge", "Ge", "Ge", "Ge", "Ge", "Ge", "Ge", "Ge", "Ti", "Ti", "Ti", "Ti", "Ti", "Ti", "Ti", "Ti", "Ge", "Ge", "Ge", "Ge", "Ge", "Ge", "Ge", "Ge", "Ge", "Ge", "Ge", "Ge", "Ge", "Ge", "Ge", "Ge", "Ti", "Ti", "Ti", "Ti", "Ti", "Ti", "Ti", "Ti", "Ge", "Ge", "Ge", "Ge"], "cartesian_positions_angstrom": [[1.381, 1.104, -15.404], [5.43, 4.203, -15.323], [1.368, 7.153, -15.31], [5.376, 10.138, -15.309], [3.852, 2.167, -15.104], [7.755, 11.032, -14.962], [7.891, 5.066, -14.872], [3.806, 7.996, -14.846], [7.099, 2.247, -14.011], [7.092, 8.271, -13.955], [3.068, 5.303, -13.871], [3.099, 11.134, -13.928], [1.451, 9.184, -13.811], [5.424, 0.229, -13.839], [1.54, 3.115, -13.799], [5.514, 6.206, -13.633], [0.595, 0.155, -12.914], [4.596, 3.28, -12.834], [4.678, 9.193, -12.799], [0.534, 6.247, -12.711], [3.073, 1.22, -12.558], [6.513, 4.646, -11.782], [2.365, 8.152, -11.604], [6.347, 11.68, -11.543], [7.576, 2.312, -11.505], [6.311, 7.816, -11.372], [2.005, 3.936, -11.355], [1.772, 0.193, -10.732], [5.015, 1.627, -10.709], [2.085, 6.098, -10.071], [6.135, 9.861, -9.943], [2.025, 9.923, -9.905], [6.102, 6.0, -9.797], [1.819, 2.261, -9.451], [7.605, 2.118, -8.584], [4.08, 10.011, -8.549], [4.022, 6.003, -8.532], [0.129, 6.055, -8.488], [0.038, 9.99, -8.467], [4.003, 1.999, -8.454], [7.967, 0.079, -7.185], [8.035, 4.025, -7.103], [4.049, 8.019, -7.11], [3.988, 12.01, -7.079], [4.063, 4.027, -7.071], [0.041, 8.013, -7.03], [6.009, -0.006, -5.674], [6.049, 4.036, -5.644], [6.036, 8.022, -5.66], [1.95, 0.003, -5.7], [2.022, 4.002, -5.675], [2.058, 8.03, -5.651], [6.022, 10.037, -4.256], [6.022, 2.007, -4.256], [6.022, 6.022, -4.256], [2.007, 10.037, -4.256], [2.007, 2.007, -4.256], [2.007, 6.022, -4.256], [0.0, 10.037, -2.844], [0.0, 2.007, -2.844], [0.0, 6.022, -2.844], [4.015, 10.037, -2.844], [4.015, 2.007, -2.844], [4.015, 6.022, -2.844], [0.0, 0.0, -1.422], [8.029, 4.015, -1.422], [8.029, 8.029, -1.422], [4.015, 12.044, -1.422], [4.015, 4.015, -1.422], [4.015, 8.029, -1.422], [6.022, 0.0, 0.0], [6.022, 4.015, 0.0], [6.022, 8.029, 0.0], [2.007, 0.0, 0.0], [2.007, 4.015, 0.0], [2.007, 8.029, 0.0], [6.022, 10.037, 1.411], [6.022, 2.007, 1.411], [6.022, 6.022, 1.411], [2.007, 10.037, 1.411], [2.007, 2.007, 1.411], [2.007, 6.022, 1.411], [0.0, 10.037, 2.822], [0.0, 2.007, 2.822], [0.0, 6.022, 2.822], [4.015, 10.037, 2.822], [4.015, 2.007, 2.822], [4.015, 6.022, 2.822], [0.0, 0.0, 4.245], [8.029, 4.015, 4.245], [8.029, 8.029, 4.245], [4.015, 12.044, 4.245], [4.015, 4.015, 4.245], [4.015, 8.029, 4.245], [6.035, 0.068, 5.674], [6.032, 3.95, 5.669], [6.027, 8.017, 5.656], [1.998, 0.039, 5.68], [1.998, 4.001, 5.663], [2.006, 7.982, 5.655], [6.081, 10.073, 6.995], [2.009, 10.015, 6.995], [6.062, 5.967, 7.021], [2.011, 5.98, 7.1], [1.923, 2.047, 7.148], [6.049, 2.015, 7.228], [4.05, 10.133, 8.326], [0.034, 10.025, 8.422], [4.083, 5.946, 8.433], [8.009, 5.898, 8.485], [3.932, 2.053, 8.552], [8.045, 2.009, 8.744], [4.241, 8.115, 9.601], [0.068, 7.97, 9.727], [3.822, -0.013, 9.884], [3.964, 4.008, 10.041], [0.138, 11.873, 10.05], [7.941, 4.093, 10.213], [2.2, 8.002, 10.966], [5.915, 0.02, 11.069], [6.196, 7.925, 11.367], [2.017, 4.485, 11.581], [2.111, 11.576, 11.574], [4.014, 6.375, 11.708], [5.831, 4.052, 11.688], [5.025, 10.088, 12.216], [0.329, 1.726, 12.974], [0.442, 7.754, 13.109], [2.705, 9.095, 13.132], [6.667, 5.96, 13.22], [2.696, 2.7, 13.271], [6.727, 11.882, 13.385], [1.932, 5.824, 14.109], [6.008, 2.86, 14.102], [1.917, 11.968, 14.152], [4.293, 6.878, 14.243], [6.029, 8.839, 14.164], [4.41, 0.799, 14.158], [0.313, 9.984, 14.32], [0.297, 3.918, 14.288], [3.587, 4.01, 15.248], [3.575, 10.065, 15.304], [7.584, 6.908, 15.5], [7.622, 0.957, 15.495], [2.035, 7.923, 15.717], [5.956, 4.903, 15.706], [5.926, 10.955, 15.783], [2.039, 1.913, 15.797], [5.123, 7.922, 16.681], [1.161, 4.873, 16.644], [5.149, 1.866, 16.616], [1.133, 10.918, 16.716], [3.534, 5.918, 17.014], [7.517, 2.958, 17.073], [3.523, 11.962, 17.061], [7.533, 8.96, 17.044], [6.756, 11.95, 18.053], [2.732, 8.963, 18.005], [6.75, 5.942, 18.014], [2.749, 2.948, 18.038], [5.11, 9.97, 18.366], [1.133, 6.945, 18.336], [5.134, 3.933, 18.319], [1.109, 0.954, 18.378], [4.328, 6.976, 19.308], [0.312, 3.956, 19.319], [4.328, 0.966, 19.295], [0.324, 9.99, 19.322], [6.749, 7.97, 19.647], [2.72, 4.953, 19.67], [6.73, 1.929, 19.657], [2.718, 10.974, 19.666], [5.934, 4.949, 20.618], [1.928, 1.943, 20.68], [5.934, 10.995, 20.653], [1.921, 7.992, 20.625], [4.294, 2.973, 20.96], [0.283, 11.995, 20.982], [4.308, 9.002, 20.967], [0.289, 5.977, 20.927], [7.535, 9.029, 21.93], [3.552, 5.967, 21.936], [7.569, 2.962, 21.879], [3.542, 12.027, 21.904], [5.943, 7.029, 22.264], [1.867, 4.052, 22.275], [5.902, 1.039, 22.304], [1.921, 10.071, 22.351]]}}], "notes_on_the_results": {"notes": ["in cell 1 the two interfaces together are rich in the semiconductor's anions, as the search could choose among a face's endings and add atoms; a real contact with fewer to draw on could have another barrier", "the search could add or remove atoms at the chemical potentials given, as if from a reservoir, and the interface energy includes what that gained; had the two crystals been their only source, with pure elements left over or the alloy's proportions shifted, the same cells would give 1.52 J/m², or less if those elements reacted in turn", "along (001) this ordered alloy is a stack of pure planes, and the search tried only three of each face's four endings, so which parent compound's layer meets the contact, and a surplus of up to a plane, may come from that limit or from only a slight preference"]}, "run_times": ["structure search with the learned potential PET-MAD, 4 runs (130 to 190 atoms): 719 to 1,456 s each on 16 vCPUs (AMD EPYC).", "r²SCAN relaxation in our DFT code (188 atoms): 357 s on 16 vCPUs (AMD EPYC).", "r²SCAN single point in our DFT code (188 atoms): 572 s on 60 vCPUs (Intel Xeon)."]}